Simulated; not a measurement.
{"formula": "HgCr2Se4", "space_group": "Fd-3m", "property": "relaxed structure and ground state", "method": {"name": "vdW-DF3-opt2", "program": "VASP 6.6.1", "in_general": "The crystal is relaxed with density functional theory in VASP, a plane-wave PAW code, using vdW-DF3-opt2, a nonlocal van der Waals functional, with spin. DFT starts from a learned potential's guess (PET-MAD or PET-OMat) where that lies near the starting structure, and from the starting structure too where the guess goes far. A few collinear magnetic orders are tried wherever a moment survives, and the relaxation keeps the starting symmetry unless such an order lowers it. All this is at 0 K, for perfectly ordered crystals, without zero-point energy, spin–orbit coupling or a Hubbard U. VASP gives the energies, forces and stresses, and our own optimiser moves the atoms and the cell, with the stress corrected for the finite cutoff.", "caveats": ["This functional's exchange is a GGA's, which makes a magnetic insulator's gap far too narrow, or closes it. In our test rev-vdW-DF2 gave NiCl₂ 1.0 eV, where HSE06 gave 4.2.", "The ground state's runs didn't search the filling of the open d or f shell, so a state of lower energy, perhaps with a gap, may have been missed."]}, "notes": ["This functional's exchange is a GGA's, which makes a magnetic insulator's gap far too narrow, or closes it. In our test rev-vdW-DF2 gave NiCl₂ 1.0 eV, where HSE06 gave 4.2."], "structure": {"origin_choice": 2, "cell": {"a": 10.796}, "sites": [["Hg", "8a", 0.125, 0.125, 0.125], ["Cr", "16d", 0.5, 0.5, 0.5], ["Se", "32e", 0.2661, 0.2661, 0.2661]], "relaxed_in": "vdW-DF3-opt2", "starting_structure": "a calculated one from the Materials Project", "before_relaxation": {"space_group": "Fd-3m", "origin_choice": 2, "cell": {"a": 10.838}, "sites": [["Hg", "8a", 0.125, 0.125, 0.125], ["Cr", "16d", 0.5, 0.5, 0.5], ["Se", "32e", 0.2655, 0.2655, 0.2655]]}}, "values": {"volume_Å3_per_atom": 22.47, "density_g_per_cm3": 6.55, "formation_energy_eV_per_atom": -0.408, "band_gap_eV": 0.0, "magnetic_order": "ferromagnetic", "net_spin_moment_μB_per_formula_unit": 6.0, "largest_atomic_spin_moment_μB": 2.83}, "notes_on_the_results": {"notes": ["Relaxed HgCr₂Se₄: space group Fd-3m, 14 atoms in the primitive cell, 22.47 Å³ per atom, 6.55 g/cm³", "Neighbours: Hg has 4 Se at 2.64 Å [HgSe₄ tetrahedron]. Cr has 6 Se at 2.54 Å [CrSe₆ octahedron, angles 82 to 98°]. Se has 3 Cr at 2.54 Å and 1 Hg at 2.64 Å. The shortest Cr–Cr distance is 3.82 Å.", "Formation energy: −0.408 eV per atom, from bcc Hg (space group Im-3m; vdW-DF3-opt2 puts this form 17 meV per atom lower than α-Hg), antiferromagnetic bcc Cr (space group Im-3m) and trigonal Se (space group P3_121).", "Magnetism: ferromagnetic, with a net moment of 6.00 μB per formula unit (μ₀M = 0.444 T). The moments within atomic spheres, whose radii are about 0.4 of each atom's shortest bond and so grow with it, are Cr 2.83, Se −0.08 μB.", "This is the lowest state found from six collinear starts. On the structure relaxed from parallel spins, rougher runs with fewer k-points give the states these energies in meV per Cr, by the share of Cr–Cr pairs that are opposed: parallel, 0; 1/4 at 3.82 Å and half at 6.61 Å, +14.4; 1/3 at 3.82 Å and 2/3 at 6.61 Å, +17.1; 2/3 at 3.82 Å and 1/3 at 6.61 Å, +50. With each relaxed and with the full k-points, the best other state lies 13.8 meV per Cr higher. The gap depends on that small lead: on the k-points of the final runs in vdW-DF3-opt2, the opposed order at +13.8 meV per Cr has a gap of about 0.3 eV, where this one has none. The list leaves out further states, from +62 up.", "Band gap (vdW-DF3-opt2): none, as the valence and conduction bands overlap, by at least 0.04 eV. The density of states at the Fermi level, averaged over about 0.1 eV, is 0.04 per eV per atom. Its spin polarisation is 56%, in favour of the majority spin. It only just counts as a half-metal: the majority spin has a gap of 0.35 eV, with the Fermi level 0.11 eV above the gap's lower edge. But the average reaches an edge of that gap, so the polarisation isn't a half-metal's 100% in the other spin, and the crystal may only be near one."]}, "run_times": {"this_calculation": ["VASP, vdW-DF3-opt2 single point, 7 runs (14 atoms): from 46 s (16 k-points, spin-polarised, light settings) to 9.8 min (6×6×6 k-mesh, spin-polarised) on 16 vCPUs, summing to 22 min.", "VASP, vdW-DF3-opt2 single point, 4 runs (28 atoms, spin-polarised): from 5.1 min (54 k-points, light settings) to 30 min (108 k-points) on 32 vCPUs, summing to 47 min.", "The learned potential PET-OMat, finite-difference Hessian to precondition DFT's relaxation, 2 runs: 8 s (14 atoms) and 11 s (28 atoms) on 4 vCPUs (AMD EPYC).", "VASP, vdW-DF3-opt2 relaxation (14 atoms, 4×4×4 k-mesh, spin-polarised, 3 steps): 5.2 min on 16 vCPUs (AMD EPYC).", "VASP, vdW-DF3-opt2 relaxation (28 atoms, 25 k-points, spin-polarised, 3 steps): 11 min on 32 vCPUs (Intel Xeon).", "VASP, vdW-DF3-opt2 single point with band energies (14 atoms, 6×6×6 k-mesh, bands at 119 k-points, spin-polarised): 20 min on 16 vCPUs (AMD EPYC).", "Together these used 44 vCPU-hours."]}}